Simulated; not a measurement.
{"formula": "RbCoZrSe3", "space_group": "P2_1/m", "property": "relaxed structure and formation energy", "method": {"name": "r²SCAN+rVV10", "program": "dft"}, "notes": ["A learned potential took the relaxation's first steps, and DFT finished it. No distortion of lower symmetry was looked for, except any that an order of spins or orbitals brings, so the crystal may be unstable against one.", "The hull is built from a list of measured and predicted phases of these elements, in the same method. Most of those were relaxed by a learned potential and then loosely by DFT, which in a few left the potential's cell as it was.", "In our tests the cohesive energies of 22 transition metals missed by 0.4 eV per atom on average, and a compound carries its elements' errors in proportion.", "A label such as Se1 counts that element's sites, in the structure's order.", "Our list of phases has no other structure of this formula, so none was compared.", "r²SCAN's large moments can open a gap in a chalcogenide or pnictide of Fe, Co or Ni that is really a metal, as FeSe is, though a real gap may also be over twice as wide.", "r²SCAN+rVV10 can choose the wrong magnetic order, or give one to a crystal that really has none."], "caution": "Some of these results are doubtful; see the notes after them.", "values": {"formation_energy_eV_per_atom": -1.268, "energy_above_hull_meV_per_atom": 0, "cohesive_energy_eV_per_atom": 4.59, "band_gap_eV": 0.53, "gap_is_direct": false, "least_direct_gap_eV": 0.65, "density_g_per_cm3": 5.08, "volume_Å3_per_atom": 25.75, "magnetic_order": "antiferromagnetic", "kind_of_order_is_decided_in_this_method": true, "net_moment_μB_per_formula_unit": 0.0, "dimensions_of_bonding": 3, "is_polar": false, "nearest_neighbours_Å": {"Co–Se": 2.41, "Zr–Se": 2.64, "Rb–Se": 3.35}, "neighbours": {"Rb": "7 Se at 3.35 to 3.49 Å", "Co": "4 Se (1 at 2.41 and 3 at 2.47 Å), 2 Co at 2.77 Å and 2 Zr at 3.04 Å [CoSe₄ tetrahedron, angles 102 to 113°]", "Zr": "6 Se at 2.64 to 2.78 Å and 2 Co at 3.04 Å [ZrSe₆ octahedron, angles 83 to 100°]", "Se1": "1 Co at 2.41 Å, 2 Zr at 2.69 Å and 3 Rb (2 at 3.44 and 1 at 3.49 Å)", "Se2": "3 Zr (2 at 2.73 and 1 at 2.78 Å) and 2 Rb at 3.35 Å", "Se3": "3 Co at 2.47 Å, 1 Zr at 2.64 Å and 2 Rb at 3.45 Å"}, "shortest_distances_of_other_pairs_Å": {"Rb–Rb": 3.84, "Zr–Zr": 3.84}, "lowest_mixture_of_other_formulas": [{"formula": "Rb2ZrSe3", "space_group": "Cmcm", "share_of_atoms": 0.5, "formation_energy_eV_per_atom": -1.586, "structure_is_by_analogy": true}, {"formula": "ZrSe2", "space_group": "P-3m1", "share_of_atoms": 0.25, "formation_energy_eV_per_atom": -1.57, "structure_is_from": "the Materials Project"}, {"formula": "Co3Se4", "space_group": "Fd-3m", "share_of_atoms": 0.146, "formation_energy_eV_per_atom": -0.346, "structure_is_from": "the Materials Project"}, {"formula": "Co", "share_of_atoms": 0.104}], "energy_above_that_mixture_meV_per_atom": -32}, "structure": {"cell": {"a": 9.029, "b": 3.844, "c": 9.703, "beta": 113.46}, "sites": [["Rb", "2e", 0.2312, 0.25, 0.2531], ["Co", "2e", 0.0812, 0.25, 0.6057], ["Zr", "2e", 0.692, 0.25, 0.164], ["Se", "2e", 0.1131, 0.25, 0.8643], ["Se", "2e", 0.5292, 0.25, 0.8531], ["Se", "2e", 0.7865, 0.25, 0.4587]], "relaxed_in": "r²SCAN+rVV10", "before_relaxation": {"source": "a calculated one from the Alexandria database", "space_group": "P2_1/m", "cell": {"a": 9.321, "b": 3.822, "c": 9.859, "beta": 115.31}, "sites": [["Rb", "2e", 0.2231, 0.25, 0.2434], ["Co", "2e", 0.0834, 0.25, 0.5941], ["Zr", "2e", 0.6903, 0.25, 0.1675], ["Se", "2e", 0.1168, 0.25, 0.8533], ["Se", "2e", 0.5307, 0.25, 0.853], ["Se", "2e", 0.7984, 0.25, 0.4682]]}}, "notes_on_the_results": {"notes": ["Through its 4 Se, Co shares edges with 2 Co and 2 Zr, and corners with 2 Co (Co–Se–Co 102°) and 1 Zr. Through its 6 Se, Zr shares edges with 2 Co and 4 Zr, and a corner with 1 Co. That count leaves out Rb.", "The formation energy is relative to bcc Rb, ferromagnetic fcc Co (lower in r²SCAN+rVV10 than its usual form), ω-Zr (lower in r²SCAN+rVV10 than its usual form) and trigonal Se.", "Against the structure on which the magnetic orders were first compared, the lowest one's relaxation strains the crystal by up to 1.1% and shifts atoms by up to 0.13 Å.", "The band gap is indirect, from a point near k = (0.01, 0.1, −0.1) to the zone-boundary point k = (0, 0, 0.5). The least direct gap lies at the zone-boundary point k = (0, 0, 0.5). Here k is in the reciprocal axes of the conventional cell."], "on_the_method": {"known_error": "On compounds with a large volume per atom in our tests, it missed measured formation enthalpies by 0.06 eV per atom and volumes by 1.7% on average. Its competing phases and elements may have used any of our builds. Put on one zero, their energies agreed within 0.13 meV per atom in nine of ten, but about one magnetic run in fifty ended in another state."}}, "run_times": {"relaxation_and_ground_state": ["The learned potential PET-OMat, first guess at the structure, which DFT may not use (12 atoms): 9 s on 4 vCPUs (AMD EPYC).", "r²SCAN+rVV10 single point, 6 runs (12 atoms): from 14 s (40 k-points, light settings) to 35 s (40 k-points, spin-polarised, light settings) on 4 vCPUs (Intel Xeon), summing to 2.5 min.", "r²SCAN+rVV10 single point, 13 runs (spin-polarised): from 6 s (12 atoms, 64 k-points, light settings) to 99 s (48 atoms, 32 k-points) on 16 vCPUs, summing to 6.0 min.", "r²SCAN+rVV10 relaxation, 4 runs (spin-polarised): from 18 s (12 atoms, 72 k-points, 6 steps) to 84 s (48 atoms, 18 k-points, 7 steps) on 16 vCPUs, summing to 3.1 min.", "r²SCAN+rVV10 single point with band energies, 3 runs (12 atoms, 128 k-points, spin-polarised): from 26 s (bands at 42 k-points) to 68 s (bands at 149 k-points) on 16 vCPUs, summing to 2.5 min.", "Together these used 3.3 vCPU-hours."]}}